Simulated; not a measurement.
{"title": "Cl₂ breaking the Ge–Ge back bond of (*Ge)₃GeH, on Ge(111), with one H on each top Ge atom", "sort": "cleavage of a back bond", "process": "chemical etching, by neutral molecules or atoms in a vacuum, with no ions, light or solvent", "equation": "(*Ge)₃GeH + Cl₂(g) → (*Ge)₂GeHCl + *GeCl", "notation": "A star marks an atom that is bound to the rest of the solid, a dot a dangling bond, and (g) one molecule or atom in the gas.", "surface": "Ge(111), with one H on each top Ge atom.", "molecules": ["Cl₂, chlorine"], "series": [{"series": "A molecule breaks one of a surface atom's bonds (the proton's relay: none; the surface: Ge(111), with one H on each top Ge atom; the site: 1; the bond: to *Ge (a back bond); the atom's end groups: H; the atom's bonds to the solid: 3)", "what_changes": "the etchant", "here": "Cl₂"}, {"series": "A molecule breaks one of a surface atom's bonds (the etchant: Cl₂; the proton's relay: none; the surface: Ge(111), with one H on each top Ge atom; the site: 1; the bond: to *Ge (a back bond); the atom's bonds to the solid: 3)", "what_changes": "the atom's end groups", "here": "H"}, {"series": "A molecule breaks one of a surface atom's bonds (the etchant: Cl₂; the proton's relay: none; the atom's end groups: H; the atom's bonds to the solid: 3; the kind of bond: one to the solid)", "what_changes": "the surface and its site, and where an atom has unlike bonds the one that breaks", "here": "Ge(111), with one H on each top Ge atom; site 1; (*Ge)₃GeH; bond to *Ge (a back bond)"}], "method": {"slab": "The slab was cut from the bulk crystal, with 3 bilayers and an H-capped back. The lowest bilayer and its H are held. For this record DFT relaxed all but the 27 held atoms of the slab's 72 (Ge₅₄H₁₈), in a periodic cell of 12.00 by 12.00 Å at 120° (1.25 nm²) that is 25 Å high. The cell's sides and the held atoms' places were set beforehand, with our DFT code, another plane-wave PAW code.", "dft": "Plane-wave PAW DFT in VASP 6.6.1, with a cutoff of 500 eV, a 2×2 mesh of k-points shifted from Γ by 0.5 and 0.5 of a step, Gaussian smearing of 0.01 eV and a dipole correction. Each gas is one molecule in a box, at the same cutoff. The PAW datasets are VASP's Cl_h, Ge_GW, Ge_d and H_GW, whose projectors are applied in real space on slabs. Of an element's two, the one with the d shell as valence is for its atoms in the bonds that the search named, those that leave, those bound to N, O or F before the step, and a gas's. Structures were converged on r²SCAN+rVV10's own forces, to 0.03 eV/Å unless a doubt says otherwise, by our optimiser, in which a learned potential only chooses the next point. Each energy is then a single point from a fresh start, with its total moment held at a whole number. Where a closed shell on a slab had orbitals that polarise easily, or a narrow gap, a start with opposed moments was tried too, and a triplet if that won, if the gap was narrow or, in r²SCAN+rVV10, if one atom had filled and empty levels close together. A molecule with a small gap was tried at other total moments. Other methods began from r²SCAN+rVV10's moments, and on a slab kept an open shell's total. The lowest state is given, and that search can miss a lower one. The values in HSE06-D3(BJ), rev-vdW-DF2 and RPBE are such single points on r²SCAN+rVV10's structures, and not those methods' own minima or saddles. RPBE has no dispersion term, so can put a state that dispersion binds, as it does a large adsorbed molecule, far too high. Short launches in RPBE start each run, seed its spins, and print the charges of r²SCAN+rVV10's orbitals, which they then hold still. Their energies and forces, of which VASP can warn, aren't used. HSE06's exact exchange is on VASP's coarser grid (PRECFOCK = Fast), which by an estimate puts about 1% of such cases off by 0.02 to 0.05 eV, or over 10% of a small value.", "search": "Paths were searched with the potential PET-MAD (PET-MAD-S 1.6, learned from r²SCAN without spin), with D3(BJ) added. From 3 choices of reacting atoms it relaxed 80 poses with the bonds half made, tried to climb from 6 of them to saddles, and drove the bonds from 26 other starts, and found 0 paths. A path, or another reaction altogether, may exist. Beside those counts, a second search from 26 new starts, with another learned potential, offered DFT no further path. Paths that begin after some other reaction were refused. That was so for 5 of the first search's tries, so another reaction may come first. Products with no other broken bond were also sought from every side of the bond. A further try sought open lines along which to lead the etchant to the bond, but none looked promising in PET-MAD, so DFT followed none.", "zero_point_terms": "They are harmonic, from the vibrations of 12 atoms at and around the reacting bonds, with all the others held. DFT's are from central differences of 0.03 Å, which soften the turning of an X–H, so that a free H₂'s or HF's reads up to about 200i cm⁻¹. "}, "known_errors": ["Where 17 saddles from the same search were set against experiments, mostly for small molecules on silicon and metals, r²SCAN+rVV10's energy from the gas was off by 0.38 eV on average (70% of their mean size), and too low in 16. Against seven measured activation energies of eliminations from silanes, halodisilanes and germanes in the gas, r²SCAN+rVV10 with zero-point terms was off by 0.18 eV on average (8%), and missed our mark on the changes between like reactions (0.28 eV off, or about 100% of their mean size). On those molecules ωB97M-V (7%) and CCSD(T) (5%) met our marks. The highest step of one atom's removal didn't predict the measured activation energies of eight whole etches of Si and SiO₂, and missed our mark. Three of those, all by halogens or their atoms, had a stage for which no path to a stable product was found, and the other five were off by 0.8 eV on average (about 80%). These checks, and any counts of repeated searches, are from calculations in our DFT code, another code. The quickest 26 of 28 steps that were searched afresh in both codes had the same sort of outcome, though in one a search found only a part of the path. Their r²SCAN+rVV10 barriers and other energies differed by a mean 0.018 eV (under 2%), and by at most 0.05 eV but for two reaction energies (0.13 and 0.28 eV), whose searches probably found different products. The other 2 weren't compared.", "In a random 44 steps with a whole barrier, a harder search from another seed moved that by a mean 0.04 eV (3%), and lowered no highest saddle by over 0.05 eV, but in two it found only a barrier 0.3 or 0.5 eV (5 or 48%) higher. Of eight with a partial or stray path, it lowered one by 1.05 eV (75% of those barriers' mean). Of 11 with no barrier, it gave a saddle in one. ", "Energies are electronic ones, extrapolated to no smearing, with no zero-point, thermal or entropy terms and no spin–orbit coupling. They hold for this slab and coverage, and the slab's size wasn't varied for this case."], "doubts": ["In this step both of the molecule's halves form new bonds. A step in which one atom is taken and the rest escapes as a radical wasn't searched, and may be easier.", "Some of these results are doubtful; see the notes after them."], "reacting_bonds": {"mechanism_searched": "The reacting Ge atom gains Cl, and the Ge atom from which it parts gains Cl.", "where_the_product's_search_began": "directly", "bonds_to_form": ["Ge46–Cl73", "Ge39–Cl74"], "bonds_to_break": ["Cl73–Cl74", "Ge46–Ge39"]}, "outcome": "No path for this step was found, so the barrier is unknown. The search ended thus: “The search with the potential found no path.” The product is the lowest that a separate search with the potential found, relaxed by DFT. That was the first search's, and one with just the named bonds changed was then found.", "values": [{"quantity": "barrier", "definition": "No path was found.", "eV": null}, {"quantity": "reaction energy, with further reactions", "definition": "The energy of the surface after the step less that of the reactants apart. It's negative where the step releases energy. It isn't that of the equation as written, since other bonds have changed too (in the surface after the step, Ge30–Ge39 parted).", "eV": {"r²SCAN+rVV10": -0.72, "HSE06-D3(BJ)": -0.58, "rev-vdW-DF2": -0.9, "RPBE": -0.28}, "agreement": "The slab's 3 methods with dispersion agree on the sign, and span 0.32 eV, or 44% of r²SCAN+rVV10's value. RPBE, without dispersion, has the same sign as r²SCAN+rVV10.", "zero_point_term_to_add_eV": {"r²SCAN+rVV10": 0.02}}, {"quantity": "reaction energy to the lowest product found", "definition": "The same equation's energy, to the lowest product found, which was built from another form of it by exchanging two groups on the reacting atom, and relaxed by DFT. No path to that product was calculated. This case's series take this value. Its route or site: directly. In it Ge39 is bonded to Cl74, Ge48, Ge54 and Ge30; Ge46 is bonded to H64, Cl73, Ge37, Ge40 and Cl74; Cl73 is bonded to Ge46; Cl74 is bonded to Ge39 and Ge46. In the lowest product Cl74 lies 2.2 Å under Ge46, where it may not get directly from the gas.", "eV": {"r²SCAN+rVV10": -0.48, "HSE06-D3(BJ)": -0.48, "rev-vdW-DF2": -0.52, "RPBE": 0.45}, "agreement": "The slab's 3 methods with dispersion agree on the sign, and span 0.04 eV, or 8% of r²SCAN+rVV10's value. RPBE, without dispersion, has the opposite sign to r²SCAN+rVV10."}], "states": {"about": "All of these are r²SCAN+rVV10's, unless a key names another method. An atom's number is its place in the cell, and a bonded neighbour is any atom within about 1.3 times the sum of the covalent radii, which at a saddle can be a mere contact. Energies count from the surface before the step, with any arriving gas far away. Stiff vibrations are the harmonic ones above 1300 cm⁻¹, of the atoms around the reacting bonds alone. A slab's gap and edges are those of the whole thin slab at its k-points, surface states and underside included, so they aren't the material's own. Those points omit Γ, so they can overstate even the slab's gap, and serve only to compare states. Where a molecule has no bound empty level, its LUMO is a state of its box. The dipole is the whole cell's, and is positive where its positive end is on top. Bader's charges are left out where their basins were doubtful, and on a slab with covalent bonds between like atoms, where their signs can mislead. Hirshfeld's are on another scale, and are usually several times smaller. ", "in_order": [{"state": "the surface before the step", "is": "a minimum", "lengths_Å": {"Ge46–Ge39": 2.44}, "stiff_vibrations_per_cm": [2039, 2061, 2065], "bonded_neighbours_Å": {"Ge39": "Ge46 2.44, Ge54 2.44, Ge48 2.44, Ge30 2.44", "Ge46": "H64 1.54, Ge40 2.44, Ge39 2.44, Ge37 2.44"}, "hirshfeld_charges_e": {"Ge39": 0.0, "Ge46": 0.06}, "gap_eV": {"r²SCAN+rVV10": 1.49, "HSE06-D3(BJ)": 1.82}, "band_edges_from_the_vacuum_eV": {"r²SCAN+rVV10": {"highest_filled": -4.69, "lowest_empty": -3.21}, "HSE06-D3(BJ)": {"highest_filled": -4.86, "lowest_empty": -3.04}}, "dipole_e_Å": 0.0}, {"state": "the arriving gas", "is": "a molecule of Cl₂", "lengths_Å": {"Cl73–Cl74": 1.99}, "bonded_neighbours_Å": {"Cl73": "Cl74 1.99", "Cl74": "Cl73 1.99"}, "hirshfeld_charges_e": {"Cl73": 0.0, "Cl74": 0.0}, "homo_lumo_gap_eV": {"r²SCAN+rVV10": 3.5, "HSE06-D3(BJ)": 4.8}}, {"state": "the surface after the step", "is": "a minimum", "energy_eV": -0.72, "lengths_Å": {"Ge46–Cl73": 2.36, "Ge39–Cl74": 2.21, "Cl73–Cl74": 3.31, "Ge46–Ge39": 3.89}, "stiff_vibrations_per_cm": [2035, 2052, 2053], "bonded_neighbours_Å": {"Ge39": "Cl74 2.21, Cl73 2.36, Ge48 2.45, Ge54 2.45", "Ge46": "H64 1.55, Cl73 2.36, Ge37 2.42, Ge40 2.42", "Cl73": "Ge39 2.36, Ge46 2.36", "Cl74": "Ge39 2.21"}, "hirshfeld_charges_e": {"Ge39": 0.2, "Ge46": 0.14, "Cl73": -0.01, "Cl74": -0.15}, "gap_eV": {"r²SCAN+rVV10": 1.26, "HSE06-D3(BJ)": 1.62}, "band_edges_from_the_vacuum_eV": {"r²SCAN+rVV10": {"highest_filled": -4.81, "lowest_empty": -3.55}, "HSE06-D3(BJ)": {"highest_filled": -4.98, "lowest_empty": -3.36}}, "dipole_e_Å": -0.02, "other_bonds_since_the_reactants": "Ge39–Cl73 formed, and Ge30–Ge39 parted"}]}, "structures": {"about": "Positions in Å of the reacting groups and the atoms that hold them, with the vacuum along +z. The minima and saddles are r²SCAN+rVV10's. The slab is periodic in its plane, so two bonded atoms may be printed a cell apart.", "the surface before the step": "Ge30 3.99 4.62 11.62; Ge37 2.00 8.09 14.05; Ge39 4.00 4.63 14.06; Ge40 6.00 8.09 14.05; Ge46 4.00 6.93 14.84; Ge48 6.00 3.47 14.84; Ge54 2.00 3.47 14.84; H64 4.00 6.93 16.38", "the surface after the step": "Ge30 4.01 4.62 12.07; Ge37 1.93 8.10 13.99; Ge39 4.01 3.85 15.71; Ge40 6.10 8.10 14.00; Ge46 4.01 7.70 15.16; Ge48 6.31 3.31 15.05; Ge54 1.72 3.31 15.05; H64 4.01 8.68 16.36; Cl73 4.01 5.96 16.75; Cl74 4.02 2.77 17.64"}, "notes_on_the_results": {"doubts": ["By the surface after the step, Ge30–Ge39 parted too. The equation doesn't show that, and the energies include it.", "In the surface after the step Cl73 bridges Ge39 and Ge46, which the equation doesn't show."]}, "run_times": ["search for the step's paths with the learned potential PET-MAD and D3(BJ), 2 runs (74 atoms): 940 to 2,202 s each on 16 vCPUs (Intel Xeon).", "starts for a second search with the learned potential PET-MAD and D3(BJ), 2 runs (74 atoms): 113 to 266 s each on 8 vCPUs (AMD EPYC).", "searches for saddles and their ends with a learned potential, and not DFT, 2 runs (74 atoms): 12 to 229 s each on one shared H100.", "search for the lowest product with the learned potential PET-MAD and D3(BJ) (74 atoms): 183 s on 16 vCPUs (AMD EPYC).", "single points on a second search's paths with the learned potential PET-MAD and D3(BJ) (74 atoms): 31 s on 4 vCPUs (AMD EPYC).", "search for open lines to the bond with the learned potential PET-MAD and D3(BJ) (74 atoms): 277 s on 16 vCPUs (Intel Xeon).", "search for an intact product with the learned potential PET-MAD and D3(BJ) (74 atoms): 213 s on 16 vCPUs (Intel Xeon).", "single points of a molecule or a capped cluster in HSE06-D3(BJ), ωB97M-V, r²SCAN+rVV10, in a triple-zeta basis, in PySCF (2 atoms): 11 s on 8 vCPUs (Intel Xeon).", "CCSD(T) of a molecule or a capped cluster in a triple-zeta basis, with MP2 in a quadruple-zeta one, in PySCF (2 atoms): 8 s on 8 vCPUs (Intel Xeon)."]}